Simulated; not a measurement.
{"formula": "Rb2CdGeBr6", "space_group": "R-3", "property": "refractive index and optical absorption", "method": {"name": "r²SCAN+rVV10 by independent particles, moved to HSE06's gap, without excitons, local fields, phonons or spin–orbit coupling", "program": "dft", "known_error": "In our tests on 54 crystals with direct gaps over 1.2 eV, it missed the refractive index measured below the gap by 3% on average, while Abbe numbers were about a quarter too high, and absorption near the edge was often only half the measured."}, "notes": ["The onsets share the error of HSE06's gap. In our tests on 31 oxides and halides of Zn, Cd, Ga, In, Ge, Sn or Sb, HSE06's gap was nearly always narrower than the measured one, by 0.55 eV on average.", "Coordinates of k are in the reciprocal axes of the conventional cell.", "The remaining notes are on the crystal's structure and ground state.", "The gap of a halide in r²SCAN+rVV10 is typically 25 to 35% too narrow, by our tests."], "caution": "Some of these results are doubtful; see the notes after them.", "values": {"refractive_index_at_long_wavelengths": 2.09, "electronic_permittivity": 4.36, "refractive_index_at_589_nm": 2.25, "refractive_index_at_589_nm_by_polarisation": {"across c": 2.25, "along c": 2.23}, "birefringence_at_long_wavelengths": 0.02, "birefringence_at_589_nm": 0.019, "abbe_number": null, "onset_of_direct_absorption_at_1_per_μm_eV": 2.96, "onset_above_band_gap_eV": 0.77, "onset_of_direct_absorption_at_10_per_μm_eV": 2.99, "direct_absorption_at_589_nm_per_μm": 0, "efficiency_of_an_ideal_solar_cell_0.5_μm_thick_by_direct_absorption_percent": 3.5}, "structure": {"cell": {"a": 7.77, "c": 18.488}, "sites": [["Rb", "6c", 0, 0, 0.2502], ["Cd", "3a", 0, 0, 0], ["Ge", "3b", 0, 0, 0.5], ["Br", "18f", -0.0005, 0.443, 0.25]], "relaxed_in": "r²SCAN+rVV10", "starting_structure": "a calculated one from the Alexandria database"}, "ground_state": {"method": "r²SCAN+rVV10", "program": "dft", "energy_above_hull_meV_per_atom": 35, "magnetic_order": "none"}, "notes_on_the_results": {"notes": ["Every transition is moved up by 0.50 eV, which makes the least direct gap 2.96 eV, as in HSE06. The band gap in HSE06 is 2.19 eV, and without phonons nothing is absorbed between the two.", "The transition across r²SCAN+rVV10's least direct gap, at the zone-boundary point k = (0, 0, 1.5), is allowed: its Kane energy 2|p|²/m is 2.02 eV, as a mean over polarisations (0.00 across c and 6.1 along c).", "Up to 10 eV, the mean ε₂, smoothed by 0.1 eV, has peaks of 4.2 at 3.2 eV, 5.4 at 4.6 eV, 4.8 at 5.6 eV and 5.5 at 8.8 eV.", "The mean index rises by 0.1788 from 656 to 486 nm, for an Abbe number of 7.0, which doesn't count, since with phonons the crystal would absorb some of that light across its indirect gap.", "Sunlight (AM1.5G) offers 10.8 mA/cm² above the band gap of 2.19 eV, of which a film 500 nm thick on a mirror, with no reflection at its front, absorbs 2.1 by direct transitions. With only the radiative loss of a perfect absorber with that gap, a film's efficiency would be 3.5%. With so indirect a gap a real film also absorbs with a phonon's help, as silicon does, and could be far more efficient."]}, "run_times": {"this_property": ["HSE06 single point with band energies, 2 runs (10 atoms, 3×3×3 k-mesh): 23 s (bands at 1 k-point) and 31 s (bands at 4 k-points) on 16 vCPUs (Intel Xeon).", "r²SCAN+rVV10 single point with independent-particle optics (10 atoms, 4×4×4 k-mesh, 103 bands, k·p interpolation between the k-points): 56 s on 4 vCPUs (Intel Xeon).", "r²SCAN+rVV10 single point with independent-particle optics (10 atoms, 4×4×4 k-mesh, 1 k-point for the optics, 20 empty bands): 40 s on 4 vCPUs (Intel Xeon).", "Together these used 21 vCPU-minutes."]}}